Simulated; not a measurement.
{"formula": "BaPdS2", "space_group": "Cmcm", "property": "point defect", "of": {"defect": "S vacancy"}, "method": {"name": "DD-RSH-CAM supercell at one k-point, with the atoms held where r²SCAN+rVV10 left them after a search in PBEsol, and corrected for its size", "program": "VASP 6.6.1, with our DFT code for the band gap and the permittivities, our DFT code for the step to the valence-band top, our DFT code for the search for higher spins, and pydefect 0.10.1 for the correction", "known_error": "Seven anion vacancies' levels were 0.2 eV from measured ones on average. Any check of this hybrid's levels against measurement, here or in the notes, used r²SCAN's step from the supercell's highest filled level to the valence-band top. None was repeated with the hybrid's own step, which is used here. That step is calculated in our DFT code, and is taken to be the same in VASP."}, "notes": ["Those differ slightly, which adds to the error of any difference between the runs, and can by itself fail a check.", "Charges from +2 to 0 were calculated, in a supercell of 48 atoms whose images lie 10.7 Å apart. There, at one mean-value k-point, away from Γ, VASP relaxed five defect structures with PBEsol, and then, with r²SCAN+rVV10, the best at each charge that the defect held. A relaxation stops, often at its first step in the second functional, once it is predicted to gain under 4 meV more in the first or 8 meV in the second, and that gain is counted. One that runs out of steps may have up to 50 meV left. The size correction (after Kumagai and Oba) uses a static permittivity of 10 to 27 by axis, from our DFT code's perturbation theory with r²SCAN. That functional gives this crystal a direct gap of only 0.32 eV, so the permittivity is a rough one, from a coarse k-mesh that avoids the points of high symmetry."], "caution": "Some of these results are doubtful; see the notes after them.", "values": {"host_band_gap_eV": 1.95, "stable_charges": [2, 1, 0], "further_charges_may_be_stable": true, "transition_levels": [{"charges": "+2/+1", "above_valence_band_eV": 0.35, "below_conduction_band_eV": 1.6}, {"charges": "+1/0", "above_valence_band_eV": 1.26, "below_conduction_band_eV": 0.69}]}, "structure": {"cell": {"a": 6.782, "b": 10.663, "c": 5.6}, "sites": [["Ba", "4c", 0, 0.3496, 0.25], ["Pd", "4a", 0, 0, 0], ["S", "8g", 0.2374, 0.0965, 0.25]], "relaxed_in": "r²SCAN+rVV10", "starting_structure": "a calculated one from the Materials Project"}, "ground_state": {"method": "r²SCAN+rVV10", "program": "our DFT code", "energy_above_hull_meV_per_atom": 15, "magnetic_order": "none"}, "notes_on_the_results": {"notes": ["VASP then ran DD-RSH-CAM on three of the defect's structures and on the perfect cell, with the atoms held. Those are the states that were stable in r²SCAN or might become so, and the hybrid hasn't tested any other charge. The valence-band top is the perfect cell's highest level, moved by DD-RSH-CAM's own step from its k-point to the true top, and the gap of 1.9 eV is DD-RSH-CAM's by our DFT code. The step from the perfect cell's highest filled level to the valence-band top is 0.06 eV, by two DD-RSH-CAM runs in our DFT code on r²SCAN+rVV10's structures: the perfect supercell at its one k-point, and the crystal's own cell on a k-mesh. Having only one k-point shifts that level, usually downwards through the exact exchange, and counting the step from it cancels that error. DD-RSH-CAM's share of exact exchange falls from 100% at short range to 14% at long range, which is the inverse of the crystal's electronic permittivity, and is half way between at 0.4 Å. Where a band edge is made of d levels whose shell isn't full, DD-RSH-CAM's gap can be far too wide: by 1 to 3 eV in the monoxides from MnO to NiO (Liu et al., 2020, J. Phys.: Condens. Matter 32, 015502). In our tests it is 0.7 eV too wide in TiO₂, whose shell is empty, and in LiCoO₂, whose cobalt has no moment, it is 6.5 eV where HSE06 gives 4.2.", "As the Fermi level rises through the gap, the defect's charge goes from +2 to +1, then 0. (+2/+1) lies 0.35 eV above the valence-band top and 1.60 eV below the conduction-band bottom. (+1/0) lies 1.26 eV above the valence-band top and 0.69 eV below the conduction-band bottom. No negative state was found to be stable in the gap.", "Counting from the valence-band top, the study from r²SCAN+rVV10's energies, in HSE06's gap of 1.2 eV, has (+2/+1) at 0.23 eV; (+1/0) at 0.56 eV. That puts (+2/+1) 0.97 eV and (+1/0) 0.63 eV below HSE06's conduction-band bottom. Not all of that study's levels are settled.", "At a charge of +2, its 2 nearest Pd (at first 2.37 Å away) move about 0.1 Å outwards. At a charge of +1, with one unpaired electron and 75% of the atoms' spin on two Pd and one S, its 2 nearest Pd (at first 2.37 Å away) move about 0.1 Å outwards. At a charge of 0, its 2 nearest Pd (at first 2.37 Å away) move about 0.05 Å outwards.", "Where a closed shell's last filled and first empty orbitals lay close in energy and were at least partly localised, our DFT code relaxed it in r²SCAN+rVV10 both without spin and as a triplet. For the charge of +2, where they lay 0.03 eV apart, the triplet puts a hole into the valence band, and so isn't counted as a state of the defect; its total energy is 0.07 eV lower than the closed shell's. With the true, wider gap the defect might hold such a triplet, so the spin at +2 is unsure in r²SCAN+rVV10. Our DFT code then ran DD-RSH-CAM on both spins, each held at its own structure in r²SCAN+rVV10. In DD-RSH-CAM the triplet at +2 is 0.42 eV higher than the closed shell. At the closed shell's structure instead, the triplet lies 0.34 eV higher than the closed shell. No state with opposed spins and no net moment was sought.", "At a charge of +2, DD-RSH-CAM leaves a force of 0.8 eV/Å, net of any in the perfect cell, on an atom, so that state might gain up to some tenths of an eV by relaxing.", "This method has missed carriers that trap themselves on low-spin Co in its oxides, so it may miss one on Pd here, and a level near a band edge may in truth be deeper. No run was made at a negative charge, since the search stops where PBEsol shows no level of the defect's own for more electrons, so such a state isn't ruled out.", "The remaining notes are on the crystal's structure and ground state.", "In r²SCAN+rVV10, a gap as narrow as this crystal's is often half the real one, or less."]}, "run_times": {"this_property": ["Our DFT code, r²SCAN DFPT permittivity and Born charges with their ground state (8 atoms, 192 k-points, further k-points of its own for the field's response): 39 s on 16 vCPUs (AMD EPYC).", "Our DFT code, RPA@r²SCAN dielectric matrix at one q-point with its ground state (8 atoms, 4 k-points, 845 empty bands, 150 eV screening cutoff): 18 s on 16 vCPUs (AMD EPYC).", "Our DFT code, DD-RSH-CAM single point (8 atoms, 105 k-points): 77 s on 16 vCPUs (AMD EPYC).", "Our DFT code, DD-RSH-CAM's screened stand-in single point with band energies, 2 runs (8 atoms, 105 k-points, bands at 1 k-point): 1.8 to 2.1 min each on 16 vCPUs (AMD EPYC).", "Our DFT code, r²SCAN single point, 2 runs (8 atoms): 9 s (48 k-points) and 11 s (192 k-points) on 4 vCPUs (AMD EPYC).", "Our DFT code, r²SCAN single point with band energies, 3 runs (8 atoms): from 6 s (105 k-points, bands at 4 k-points) to 20 s (120 k-points, bands at 108 k-points) on 4 vCPUs (AMD EPYC), summing to 37 s.", "Our DFT code, HSE06 single point with band energies (8 atoms, 105 k-points, bands at 1 k-point): 78 s on 16 vCPUs (AMD EPYC).", "Our DFT code, r²SCAN DFPT permittivity and Born charges with their ground state (8 atoms, 48 k-points): 3.3 min on 4 vCPUs (AMD EPYC).", "Our DFT code, r²SCAN DFPT Γ-point phonons with their ground state (8 atoms, 48 k-points): 5.0 min on 16 vCPUs (AMD EPYC).", "pydefect, finite-size charge corrections, 10 runs: 2 to 4 s each on 4 vCPUs, summing to 24 s.", "Our DFT code, r²SCAN+rVV10 relaxation of a supercell's atoms, to compare its spins, 2 runs (47 atoms, 1 k-point, 2 steps): 34 s and 83 s (spin-polarised) on 4 vCPUs (Intel Xeon).", "Our DFT code, DD-RSH-CAM single point of a supercell, to compare its spins, 3 runs (47 atoms, 1 k-point): from 4.2 min to 15 min (spin-polarised) on 4 vCPUs (Intel Xeon), summing to 34 min.", "Our DFT code, DD-RSH-CAM single point of the perfect supercell for the step to the valence-band top (48 atoms, 1 k-point): 96 s on 16 vCPUs (Intel Xeon).", "Our DFT code, DD-RSH-CAM single point with band edges for the step to the valence-band top (8 atoms, 125 k-points): 82 s on 16 vCPUs (Intel Xeon).", "Its runs, timed or not, include those on the perfect crystal, and the semilocal search for the defect's structures."]}}